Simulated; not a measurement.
{"title": "HCl splitting its H–Cl bond, from starts over Mo and NH, on bare β-Mo₂N(001) (after 1 HCl)", "sort": "an anion's further protonation", "process": "chemical etching, by neutral molecules or atoms in a vacuum, with no ions, light or solvent", "equation": "*NH + HCl(g) → Cl (on 2 Mo) + *NH–H", "notation": "A star marks an atom that is bound to the rest of the solid, a dot a dangling bond, and (g) one molecule or atom in the gas. A cation is written with every halogen that touches it, shared ones included, and without its other anions, so that isn't its valence.", "surface": "bare β-Mo₂N(001). The surface had already been through *Mo + *N + HCl(g) → *Mo–Cl + *N–H. Each earlier step gave the lowest such product that a search found, whatever its barrier.", "molecules": ["HCl, hydrogen chloride"], "series": [{"series": "A molecule parts over two of the surface's atoms (the etchant: HCl; the proton's relay: none; the earlier steps: 1 × HCl on one anion; the atoms to which its halves are drawn: a cation and NH)", "what_changes": "the surface and its site", "here": "bare β-Mo₂N(001); Mo and NH"}, {"series": "A molecule parts over two of the surface's atoms (the etchant: HX; the proton's relay: none; the surface: bare β-Mo₂N(001); the earlier steps: 1 × HX on one N; the atoms to which its halves are drawn: Mo and NH)", "what_changes": "the halogen X", "here": "Cl"}], "method": {"slab": "The slab was cut from the bulk crystal, with 4 atomic layers. The lowest 2 are held at the bulk's places. The best arrangements from annealing with the learned potential PET-MAD-S were at most 0.01 eV lower in DFT. For this record DFT relaxed all but the 48 held atoms of the slab's 98 (Mo₆₄N₃₂HCl), in a periodic cell of 12.01 by 12.01 Å at 90° (1.44 nm²) that is 22.5 Å high.", "dft": "Plane-wave PAW DFT, with a cutoff of 510 eV (around which the plane waves fade out), a 3×3 mesh of k-points centred on Γ, Gaussian smearing of 0.2 eV and a dipole correction. Each gas is one molecule in a box, at the same cutoff. Structures were converged on r²SCAN+rVV10's own forces, to 0.03 eV/Å unless a doubt says otherwise, by our optimiser, in which a learned potential only chooses the next point. Each energy is then a single point with a search for lower electronic states, magnetic ones included. The values in rev-vdW-DF2 and RPBE are such single points on r²SCAN+rVV10's structures, and not those methods' own minima or saddles. RPBE has no dispersion term, so can put a state that dispersion binds, as it does a large adsorbed molecule, far too high.", "search": "Paths were searched with the potential PET-MAD (PET-MAD-S 1.6, learned from r²SCAN without spin), with D3(BJ) added. From 7 choices of reacting atoms it relaxed 80 poses with the bonds half made, tried to climb from 16 of them to saddles, and drove the bonds from 26 other starts, and found 2 paths, repeats included. The choices were of these sorts: over two bonded atoms; over two atoms that aren't bonded. 3 of the lowest paths were then tried in DFT. The record gives one that runs downhill from the gas if there is one, and otherwise the lowest, preferring those without side reactions. Each saddle has a negative curvature in DFT, and was followed down on both sides. A lower path, or another reaction altogether, may exist. Any barrier between the gas and the path's start wasn't searched for in DFT. Beside those counts, a second search from 39 new starts, with another learned potential, offered DFT two further paths. The path that is given came from it.", "zero_point_terms": "They are harmonic, from the vibrations of 10 atoms at and around the reacting bonds, with all the others held.", "warnings": "The optimiser's points go through the program's interface for dynamics, which can warn of a trajectory's energy whenever the search jumps to an unrelated structure. A real change of electronic state at a given structure shows against its single point, and is then listed as a doubt."}, "known_errors": ["This sort of step hasn't been checked against measurements. Where 17 saddles from the same search were set against experiments, mostly for small molecules on silicon and metals, r²SCAN+rVV10's energy from the gas was off by 0.38 eV on average (70% of their mean size), and too low in 16. In a related check of 14 measured bonds of H, O, Cl and I atoms to metals, r²SCAN+rVV10 overbound by a mean 12% (28% in the four with a halogen), where RPBE erred by 5%.", "In a random 44 steps with a whole barrier, a harder search from another seed moved that by a mean 0.04 eV (3%), and lowered no highest saddle by over 0.05 eV, but in two it found only a barrier 0.3 or 0.5 eV (5 or 48%) higher. Of eight with a partial or stray path, it lowered one by 1.05 eV (75% of those barriers' mean). Of 11 with no barrier, it gave a saddle in one. ", "Energies are electronic ones, extrapolated to no smearing, with no zero-point, thermal or entropy terms and no spin–orbit coupling. They hold for this slab and coverage, and the slab's size wasn't varied for this case.", "A surface that earlier steps prepared may not be in its lowest form. "], "doubts": ["Some of these results are doubtful; see the notes after them."], "reacting_bonds": {"mechanism_searched": "The molecule's Cl is drawn towards Mo, but may end elsewhere. Its H goes to NH.", "site_and_mechanism": "over two bonded atoms", "bonds_to_form": ["N81–H100"], "bonds_to_break": ["Cl99–H100"], "pairs_that_the_search_drew_together": ["Mo93–Cl99"], "bonds_free_to_break_or_stay": ["Mo93–N81"]}, "outcome": "One saddle was found on the path. The lowest product found is another form of Cl (on 2 Mo) + *NH–H.", "values": [{"quantity": "barrier, for a later part of the step", "definition": "The energy of the saddle less that of the path's start.", "eV": {"r²SCAN+rVV10": 1.32, "rev-vdW-DF2": 1.4, "RPBE": 1.37}, "agreement": "The slab's 2 methods with dispersion span 0.08 eV, or 6% of r²SCAN+rVV10's value.", "zero_point_term_to_add_eV": {"r²SCAN+rVV10": 0.01}}, {"quantity": "saddle's energy from the gas, for a later part of the step", "definition": "The energy of the saddle less that of the reactants apart. It's negative where the saddle lies below the gas's level.", "eV": {"r²SCAN+rVV10": -1.16, "rev-vdW-DF2": -0.91, "RPBE": -0.24}, "agreement": "The slab's 2 methods with dispersion agree on the sign, and span 0.25 eV, or 22% of r²SCAN+rVV10's value. RPBE, without dispersion, has the same sign as r²SCAN+rVV10.", "zero_point_term_to_add_eV": {"r²SCAN+rVV10": -0.01}}, {"quantity": "reverse barrier, for a part of the step", "definition": "The energy of the saddle less that of the path's end.", "eV": {"r²SCAN+rVV10": 0.38, "rev-vdW-DF2": 0.29, "RPBE": 0.4}, "agreement": "The slab's 2 methods with dispersion span 0.09 eV, or 24% of r²SCAN+rVV10's value.", "zero_point_term_to_add_eV": {"r²SCAN+rVV10": -0.19}}, {"quantity": "reaction energy", "definition": "The energy of the path's end less that of the reactants apart. It's negative where the step releases energy. The product is the minimum in which this path ends, and may not be the lowest.", "eV": {"r²SCAN+rVV10": -1.54, "rev-vdW-DF2": -1.2, "RPBE": -0.64}, "agreement": "The slab's 2 methods with dispersion agree on the sign, and span 0.34 eV, or 22% of r²SCAN+rVV10's value. RPBE, without dispersion, has the same sign as r²SCAN+rVV10.", "zero_point_term_to_add_eV": {"r²SCAN+rVV10": 0.18}}, {"quantity": "reaction energy to the lowest product found", "definition": "The energy of the same bond's splitting, to the lowest product found, which another step's search on this surface had reached, and DFT relaxed again here. No path to that product was calculated. This case's series take this value. In it N81 is bonded to H98, H100, Mo77 and Mo93; Cl99 is bonded to Mo80 and Mo94; H100 is bonded to N81. The lowest product also has Mo95–Cl97 formed, and Mo80–N81 and N81–Mo94 parted, which its energy includes.", "eV": {"r²SCAN+rVV10": -2.67, "rev-vdW-DF2": -2.32, "RPBE": -1.74}, "agreement": "The slab's 2 methods with dispersion agree on the sign, and span 0.35 eV, or 13% of r²SCAN+rVV10's value. RPBE, without dispersion, has the same sign as r²SCAN+rVV10."}], "rate_constants": {"about": "log₁₀ of rates in s⁻¹ over one saddle at one site, by harmonic transition-state theory. Each takes its method's energies, and r²SCAN+rVV10's quantum vibrations of the atoms that the zero-point terms cover, with those under 50 cm⁻¹ raised to that. The spread is that of the methods with dispersion. It isn't the whole error, since tunnelling, other paths, anharmonic motion and the other atoms' entropy are left out. None is given where a barrier is too low for the theory, or from a molecule that the method binds by under 3kT. They haven't been checked against measurements, and aren't rates of growth or etching.", "tables": [{"of": "From the path's start over the saddle. The molecule can desorb instead, so this doesn't rank gases by how readily they react. That saddle is only a later part's, and an earlier one may lie higher.", "rates": [{"celsius": 25, "log10_per_second": {"r²SCAN+rVV10": -9.9, "rev-vdW-DF2": -11.3, "RPBE": -10.7}, "spread_in_decades": 1.4}, {"celsius": 250, "log10_per_second": {"r²SCAN+rVV10": -0.1, "rev-vdW-DF2": -0.9, "RPBE": -0.6}, "spread_in_decades": 0.8}, {"celsius": 600, "log10_per_second": {"r²SCAN+rVV10": 5.1, "rev-vdW-DF2": 4.6, "RPBE": 4.8}, "spread_in_decades": 0.5}]}, {"of": "Backwards from the path's end over the saddle. That saddle is only a later part's, and an earlier one may lie higher.", "rates": [{"celsius": 25, "log10_per_second": {"r²SCAN+rVV10": 9.4, "rev-vdW-DF2": 10.8, "RPBE": 9.0}, "spread_in_decades": 1.4}, {"celsius": 250, "log10_per_second": {"r²SCAN+rVV10": 10.9, "rev-vdW-DF2": 11.7, "RPBE": 10.7}, "spread_in_decades": 0.8}, {"celsius": 600, "log10_per_second": {"r²SCAN+rVV10": 11.8, "rev-vdW-DF2": 12.3, "RPBE": 11.7}, "spread_in_decades": 0.5}]}]}, "notes": ["In rev-vdW-DF2 the atoms' moments differ much from r²SCAN+rVV10's in the surface before the step, the path's start, the saddle and the path's end.", "In RPBE the atoms' moments differ much from r²SCAN+rVV10's in the surface before the step, the path's start, the saddle and the path's end."], "states": {"about": "All of these are r²SCAN+rVV10's, unless a key names another method. An atom's number is its place in the cell, and a bonded neighbour is any atom within about 1.3 times the sum of the covalent radii, which at a saddle can be a mere contact. Energies count from the surface before the step, with any arriving gas far away. An imaginary wavenumber is from DFT's curvature along a direction that the optimiser's model gave, so its size is a lower limit. Stiff vibrations are the harmonic ones above 1300 cm⁻¹, of the atoms around the reacting bonds alone. Atoms' moments are Hirshfeld's. Where a molecule has no bound empty level, its LUMO is a state of its box. A d band's centre is taken from 10 eV below the Fermi level to 5 eV above. The dipole is the whole cell's, and is positive where its positive end is on top.", "in_order": [{"state": "the surface before the step", "is": "a minimum", "lengths_Å": {"Mo93–N81": 2.17}, "stiff_vibrations_per_cm": [3325], "bonded_neighbours_Å": {"N81": "H98 1.03, Mo94 2.17, Mo93 2.17, Mo80 2.27, Mo77 2.31", "Mo93": "N64 2.00, N81 2.17, N88 2.20"}, "bader_charges_e": {"N81": -1.41, "Mo93": 0.89}, "moments_muB": {"cell": -0.07, "N81": 0.0, "Mo93": -0.01}, "work_function_eV": 3.91, "d_band_centres_from_the_fermi_level_eV": {"Mo93": -0.57}, "cell's_moment_by_method_muB": {"r²SCAN+rVV10": 0.1, "rev-vdW-DF2": 0.0, "RPBE": 0.0}, "dipole_e_Å": 0.19}, {"state": "the arriving gas", "is": "a molecule of HCl", "lengths_Å": {"Cl99–H100": 1.28}, "stiff_vibrations_per_cm": [2972], "bonded_neighbours_Å": {"Cl99": "H100 1.28", "H100": "Cl99 1.28"}, "bader_charges_e": {"Cl99": -0.29, "H100": 0.29}, "homo_lumo_gap_eV": {"r²SCAN+rVV10": 7.77}}, {"state": "the path's start", "is": "a minimum", "energy_eV": -2.48, "lengths_Å": {"N81–H100": 3.11, "Cl99–H100": 4.17, "Mo93–Cl99": 5.03, "Mo93–N81": 2.19}, "stiff_vibrations_per_cm": [3327], "bonded_neighbours_Å": {"N81": "H98 1.03, Mo94 2.17, Mo93 2.19, Mo80 2.26, Mo77 2.30", "Mo93": "N64 2.00, N81 2.19, N88 2.22, H100 2.14", "Cl99": "Mo95 2.57, Mo79 2.62", "H100": "Mo72 2.06, Mo96 2.12, Mo93 2.14, Mo80 2.17"}, "bader_charges_e": {"N81": -1.4, "Mo93": 0.96, "Cl99": -0.65, "H100": -0.47, "sum over the atoms from the gas": -1.12}, "moments_muB": {"cell": -0.14, "N81": 0.0, "Mo93": -0.01, "Cl99": 0.0, "H100": 0.0}, "work_function_eV": 4.06, "dipole_e_Å": 0.07, "other_bonds_since_the_reactants": "Mo72–H100, Mo79–Cl99, Mo80–H100, Mo93–H100, Mo95–Cl99 and Mo96–H100 formed"}, {"state": "the saddle", "is": "a saddle", "energy_eV": -1.16, "lengths_Å": {"N81–H100": 1.34, "Cl99–H100": 5.81, "Mo93–Cl99": 5.01, "Mo93–N81": 2.45}, "angles_deg": {"Cl99–H100–N81": 133, "Mo93–N81–H100": 50}, "imaginary_wavenumber_per_cm": 1056, "stiff_vibrations_per_cm": [1385, 3432], "bonded_neighbours_Å": {"N81": "H98 1.02, H100 1.34, Mo77 2.04, Mo94 2.23, Mo93 2.45", "Mo93": "H100 1.89, N64 2.00, N88 2.13, N81 2.45", "Cl99": "Mo95 2.53, Mo79 2.65", "H100": "N81 1.34, Mo93 1.89, Mo80 2.06"}, "bader_charges_e": {"N81": -1.25, "Mo93": 0.88, "Cl99": -0.65, "H100": -0.07, "sum over the atoms from the gas": -0.72}, "moments_muB": {"cell": -0.04, "N81": 0.0, "Mo93": -0.01, "Cl99": 0.0, "H100": 0.0}, "work_function_eV": 4.04, "dipole_e_Å": 0.09, "other_bonds_since_the_reactants": "Mo79–Cl99, Mo80–H100 and Mo95–Cl99 formed, and Mo80–N81 parted"}, {"state": "the path's end", "is": "a minimum", "energy_eV": -1.54, "lengths_Å": {"N81–H100": 1.02, "Cl99–H100": 6.34, "Mo93–Cl99": 4.88, "Mo93–N81": 3.32}, "stiff_vibrations_per_cm": [1500, 3320, 3475], "bonded_neighbours_Å": {"N81": "H98 1.02, H100 1.02, Mo94 2.14, Mo77 2.17", "Mo93": "N64 1.98, N88 2.08, Mo55 2.65, Mo76 2.90, Mo56 2.94, Mo77 3.11, Mo80 3.15", "Cl99": "Mo95 2.51, Mo79 2.64", "H100": "N81 1.02"}, "bader_charges_e": {"N81": -1.26, "Mo93": 0.69, "Cl99": -0.64, "H100": 0.34, "sum over the atoms from the gas": -0.31}, "moments_muB": {"cell": -0.32, "N81": 0.0, "Mo93": 0.0, "Cl99": 0.0, "H100": 0.0}, "work_function_eV": 4.04, "dipole_e_Å": 0.08, "other_bonds_since_the_reactants": "Mo79–Cl99 and Mo95–Cl99 formed, and Mo80–N81 parted"}]}, "structures": {"about": "Positions in Å of the reacting groups and the atoms that hold them, with the vacuum along +z. The minima and saddles are r²SCAN+rVV10's. The slab is periodic in its plane, so two bonded atoms may be printed a cell apart.", "the path's start": "Mo55 -2.99 -3.02 10.16; Mo56 0.02 0.00 10.14; N64 -1.51 -1.50 10.11; Mo72 0.03 -2.96 10.27; Mo76 -4.50 -1.50 11.95; Mo77 -1.48 1.41 11.94; Mo79 -1.54 -4.55 12.01; Mo80 1.41 -1.41 11.99; N81 -0.01 0.01 13.02; N88 -3.00 -2.94 12.30; Mo93 -1.40 -1.42 12.10; Mo94 1.33 1.48 12.15; Mo95 -1.59 -7.41 12.08; Mo96 1.54 -4.45 12.06; H98 -0.04 0.06 14.04; Cl99 -2.42 -5.95 14.03; H100 0.00 -3.02 12.32", "the saddle": "Mo55 -2.98 -3.00 10.20; Mo56 0.03 0.00 10.17; N64 -1.50 -1.50 10.11; Mo72 0.01 -3.00 10.30; Mo76 -4.50 -1.49 11.97; Mo77 -1.55 1.50 11.92; Mo79 -1.55 -4.53 12.00; Mo80 1.54 -1.53 11.84; N81 -0.39 0.44 13.22; N88 -2.98 -2.93 12.37; Mo93 -1.46 -1.46 12.10; Mo94 1.27 1.51 12.20; Mo95 -1.44 -7.31 12.10; Mo96 1.60 -4.51 12.06; H98 -0.47 0.53 14.24; Cl99 -2.40 -5.99 14.04; H100 0.04 -0.82 13.06", "the path's end": "Mo55 -2.98 -3.01 10.19; Mo56 0.01 0.04 10.28; N64 -1.48 -1.47 10.07; Mo72 -0.02 -3.00 10.29; Mo76 -4.51 -1.50 11.96; Mo77 -1.41 1.42 11.88; Mo79 -1.53 -4.59 11.99; Mo80 1.52 -1.53 11.83; N81 -0.13 0.88 13.54; N88 -3.10 -3.09 12.40; Mo93 -1.62 -1.68 12.03; Mo94 1.36 1.70 12.24; Mo95 -1.65 -7.51 12.09; Mo96 1.56 -4.44 12.05; H98 -0.22 1.40 14.41; Cl99 -2.25 -6.07 14.06; H100 -0.09 -0.12 13.77"}, "notes_on_the_results": {"doubts": ["In r²SCAN+rVV10 this slab is slightly lower with weak magnetic moments, which may be an artefact of the functional.", "At the path's start Cl99–H100 parted already. No saddle was located for that, and one may lie higher.", "Another proposed path, which might be lower, came to nothing in DFT. A fragment took another site first.", "One of the potential's lowest adsorbed complexes reacted as DFT relaxed it, by this step or another, so there may be a way with no barrier."]}, "run_times": ["search for the lowest product with the learned potential PET-MAD and D3(BJ) (98 atoms): 350 s on 16 vCPUs (AMD EPYC).", "r²SCAN+rVV10 relaxation, with the learned potential PET-MAD choosing the steps (96 atoms): 203 s on 16 vCPUs (AMD EPYC).", "r²SCAN+rVV10 single point, with a search for lower electronic states (96 atoms): 5,245 s on 16 vCPUs (Intel Xeon).", "r²SCAN+rVV10 relaxation of a molecule in the DFT code, with the learned potential PET-MAD choosing the steps (2 atoms): 11 s on 8 vCPUs (AMD EPYC).", "r²SCAN+rVV10 single point of a molecule in the DFT code, with a search for lower electronic states (2 atoms): 14 s on 8 vCPUs (AMD EPYC).", "r²SCAN+rVV10 relaxation, with the learned potential PET-MAD choosing the steps, 7 runs (98 to 100 atoms): 753 to 4,581 s each on 32 vCPUs (AMD EPYC, AMD EPYC 9755, Intel Xeon, Intel Xeon 6975P-C).", "r²SCAN+rVV10 single point, with a search for lower electronic states, 10 runs (98 to 100 atoms): 1,346 to 4,379 s each on 32 vCPUs (AMD EPYC, AMD EPYC 9755, Intel Xeon, Intel Xeon 6975P-C).", "relaxations with the learned potential PET-MAD and D3(BJ) (98 atoms): 180 s on 8 vCPUs (AMD EPYC).", "search for the step's paths with the learned potential PET-MAD and D3(BJ) (100 atoms): 5,694 s on 16 vCPUs (AMD EPYC).", "starts for a second search with the learned potential PET-MAD and D3(BJ) (100 atoms): 357 s on 8 vCPUs (AMD EPYC).", "searches for saddles and their ends with a learned potential, and not DFT (100 atoms): 177 s on one shared H100.", "single points on a second search's paths with the learned potential PET-MAD and D3(BJ) (100 atoms): 130 s on 4 vCPUs (AMD EPYC).", "r²SCAN+rVV10 search for saddles and their ends in the DFT code, with the learned potential PET-MAD choosing the steps (100 atoms): 17,157 s on 32 vCPUs (AMD EPYC).", "rev-vdW-DF2 single point, with a search for lower electronic states, 2 runs (98 to 100 atoms): 187 to 441 s each on 32 vCPUs (AMD EPYC, AMD EPYC 9755).", "RPBE single point, with a search for lower electronic states, 2 runs (98 to 100 atoms): 302 to 513 s each on 32 vCPUs (AMD EPYC, AMD EPYC 9755).", "rev-vdW-DF2 single point of a molecule in the DFT code, with a search for lower electronic states (2 atoms): 8 s on 8 vCPUs (AMD EPYC).", "RPBE single point of a molecule in the DFT code, with a search for lower electronic states (2 atoms): 5 s on 8 vCPUs (AMD EPYC).", "rev-vdW-DF2 single points on 3 structures in the DFT code, with a search for lower electronic states (100 atoms): 598 s on 32 vCPUs (AMD EPYC).", "RPBE single points on 3 structures in the DFT code, with a search for lower electronic states (100 atoms): 1,016 s on 32 vCPUs (AMD EPYC).", "r²SCAN+rVV10 force constants by finite differences in the DFT code, 4 runs (98 to 100 atoms): 2,300 to 4,216 s each on 32 vCPUs (AMD EPYC, Intel Xeon).", "r²SCAN+rVV10 force constants by finite differences in the DFT code (2 atoms): 21 s on 8 vCPUs (AMD EPYC)."]}